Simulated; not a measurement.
{"formula": "Sr3Au2In9", "space_group": "Immm", "property": "optical response and colour of a metal", "method": {"name": "r²SCAN", "program": "dft", "known_error": "In our tests on 21 metals, its reflectance near 633 nm missed the measured one by 4 percentage points in the median, but by 19 to 28 in copper, TiN and AuAl₂, and in an earlier test by 38 in VN."}, "notes": ["The spectrum is that of independent particles, without local fields or spin–orbit coupling. The free electrons' damping isn't calculated, but taken as 0.1 eV. The transitions between bands are smeared by 0.1 eV, and their lifetimes, which would smooth peaks and dips, are left out.", "A reflectance is a flat surface's at normal incidence, and the colour is that of its mirror reflection in daylight. They and ε are means over polarisations. The film is free-standing and has that mean ε, and the sunlight is AM1.5G. The sphere is far smaller than the wavelength, and a value for a range is a mean over photon energy.", "The lowest plasmon is taken as the first energy at which ε₁ rises through zero with an ε₂ under 2, or under 5 if that zero is sharp. The strongest peak of energy loss can lie far higher. Over 8 eV ε₁ often grazes zero, so the plasmon can be many eV wide, and another zero could have counted. Its energy hasn't been tested against measurement."], "values": {"unscreened_plasma_energy_of_free_electrons_eV": 3.9, "least_unscreened_plasma_energy_over_polarisations_eV": 3.57, "polarisation_of_plasmon_and_onset": "along a", "lowest_plasmon_eV": 10.86, "interband_onset_eV": null, "reflectance_percent": {"450 nm": 65, "550 nm": 64, "633 nm": 65, "650 nm": 65}, "permittivity_at_633_nm": {"ε1": -9.0, "ε2": 25}, "interband_ε2": {"0.5 eV": 68, "0.75 eV": 63, "1 eV": 47, "1.25 eV": 35, "1.5 eV": 31, "2 eV": 24, "3 eV": 13, "5 eV": 4.1}, "plasmonic_quality_−ε1/ε2_at_633_nm": 0.36, "colour_CIELAB": {"L*": 84, "a*": 1, "b*": 0, "C*": 1}, "sunlight_absorbed_by_an_opaque_piece_percent": 34, "daylight_through_a_10_nm_film_percent": 19, "width_of_hyperbolic_range_eV": 0.0, "absorption_of_a_small_sphere_in_water_um2_per_um3": {"400 to 700 nm": 13, "700 to 1350 nm": 3.9}, "mean_interband_ε2_from_800_to_2500_nm": 48}, "structure": {"cell": {"a": 4.801, "b": 11.097, "c": 13.819}, "sites": [["Sr", "2a", 0, 0, 0], ["Sr", "4i", 0, 0, 0.3123], ["Au", "4h", 0, 0.1979, 0.5], ["In", "2d", 0.5, 0, 0.5], ["In", "8l", 0, 0.2821, 0.135], ["In", "8l", 0, 0.3681, 0.3432]], "relaxed_in": "r²SCAN", "starting_structure": "a calculated one from the Alexandria database"}, "ground_state": {"method": "r²SCAN", "program": "dft", "energy_above_hull_meV_per_atom": 50, "magnetic_order": "none"}, "notes_on_the_results": {"notes": ["The free electrons' plasma energy is 3.90 eV (4.4 along a, 3.7 along b and 3.6 along c). The plasmon is given for light polarised along a, where the crystal conducts best. That polarisation's ε₁ first rises through zero at 1.29 eV, but with an ε₂ of 24 that is too damped to count as a plasmon. The lowest zero that is sharp, or has little loss, is the plasmon at 10.86 eV.", "For light polarised along a, the ε₂ of the transitions between bands is already over 1 at 0.3 eV, the lowest energy that is looked at, so no onset is given. A clear window, in which it stays under 1 just above the plasmon, is looked for only where the plasmon lies under 5 eV.", "At 633 nm, depending on the polarisation, it reflects 65% along a, 62% along b and 67% along c, a contrast of 5 points.", "The absorption of a small sphere of it in water has no strong, clear peak between 0.5 and 5 eV, but rises to 128 μm² per μm³ by 5 eV. The sphere's plasmon needs ε₁ near −3.5 and a small ε₂.", "From 0.43 eV to 1.23 eV, ε₁ is negative for one polarisation and positive for another, and that is the widest of several such stretches. But to count as hyperbolic it has to be larger in size than ε₂ in both, and no such range is 0.05 eV wide. Within that stretch it comes nearest at 0.97 eV, where ε is −11 + 35i along a, −29 + 67i along b and 5.6 + 50i along c."]}, "run_times": {"this_property": ["r²SCAN single point with independent-particle optics (14 atoms, 160 k-points, 80-point k-mesh for the optics, 211 bands, k·p interpolation between the k-points): 3.9 min on 4 vCPUs (Intel Xeon)."]}}